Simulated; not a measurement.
{"formula": "Cs2TiBr4", "space_group": "I4/mmm", "property": "orbital make-up of the electronic states", "method": {"name": "r²SCAN+U+rVV10 (U = 1.4 eV on Ti), with Löwdin's projections of the states", "program": "our DFT code", "known_error": "In our tests on eleven compounds of Cr to Ni, VASP's U, which acts on other orbitals than our DFT code's, gave the d states 1 to 9 points more of the valence edge, in one made the lowest empty state another band's, and moved the d states' centre up by up to 0.4 eV and the anion's p down by up to 0.6 in the five where those were compared, while another choice of orbitals often changes a share by 10 to 60% of itself."}, "notes": ["Our DFT code projects the states on free atoms' orbitals, made orthogonal by Löwdin's method, and our own script averages over energy, so counts and shares are approximate.", "A shell's centre is the mean energy of the middle 80% of its filled states, over all its element's atoms, and its marks are the means around their 10% and 90% points. Its count includes its share of the bonds, so a formally empty shell has one too.", "Energies are from the valence-band top, and states are counted down to −17 eV. A shell may have gaps between its marks, so its centre is a mean and needn't be a level. Weight in a distant band can pull a mark far out, and the centre too.", "The U lowers the filled states of the shell that it acts on and raises the empty ones, so these figures depend on its size.", "The shares of the highest filled and the lowest empty state are means over any states that are degenerate with them. Those within 0.3 eV can differ, since a flatter band nearby can outweigh that state.", "The rest of the states lies in shells that aren't named, such as most elements' outer s, or in no orbital, as between the atoms. Most metals' empty p shells aren't projected on, so their neighbours' counts and shares take in part of that weight.", "The empty d shell of Cs isn't projected on, so the other atoms' shares take in part of that weight.", "These states are calculated without spin–orbit coupling, which would split Br 4p and Cs 5p.", "The remaining notes are on the crystal's structure and ground state.", "In our tests on five chlorides and bromides, the gap in r²SCAN with a U was up to 1.5 eV too narrow.", "r²SCAN+U+rVV10 can choose the wrong magnetic order, or give one to a crystal that really has none."], "caution": "The crystal's structure or ground state is in some doubt; see the notes after the results.", "structure": {"cell": {"a": 5.399, "c": 17.618}, "sites": [["Cs", "4e", 0, 0, 0.3579], ["Ti", "2a", 0, 0, 0], ["Br", "4c", 0, 0.5, 0], ["Br", "4e", 0, 0, 0.1547]], "relaxed_in": "r²SCAN+U+rVV10 (U = 1.4 eV on Ti)", "starting_structure": "a calculated one from the Alexandria database"}, "values": {"filled_shells": {"Cs 5p": {"electrons_per_atom": 6.0, "centre_eV": -8.55, "lower_mark_eV": -8.6, "upper_mark_eV": -8.5}, "Ti 3d": {"electrons_per_atom": 2.7, "centre_eV": -1.2, "lower_mark_eV": -4.7, "upper_mark_eV": -0.1}, "Br 4p": {"electrons_per_atom": 5.7, "centre_eV": -3.17, "lower_mark_eV": -4.5, "upper_mark_eV": -2.3}}, "shares_within_0.3_eV_of_the_valence_band_top_percent": {"Ti 3d": 85, "Br 4p": 13, "the rest": 2}, "shares_within_0.3_eV_of_the_conduction_band_bottom_percent": {"Ti 3d": 91, "Br 4p": 4, "the rest": 5}, "shares_of_the_highest_filled_state_percent": {"Ti 3d": 83, "Br 4p": 16, "the rest": 1}, "shares_of_the_lowest_empty_state_percent": {"Ti 3d": 90, "Br 4p": 4, "the rest": 6}}, "ground_state": {"method": "r²SCAN+U+rVV10", "program": "our DFT code", "energy_above_hull_meV_per_atom": 17, "magnetic_order": "antiferromagnetic"}, "notes_on_the_results": {"notes": ["The highest energy at which Cs 5p holds most of the states is −8.47 eV, and the next band begins 2.80 eV above that.", "The remaining notes are on the crystal's structure and ground state.", "The electrons with a U may settle in several states, and this is the lowest that a search found in this cell."]}, "run_times": {"this_property": ["Our DFT code, r²SCAN+U+rVV10 single point with density of states (14 atoms, 48 k-points, 448-point k-mesh for the density of states, spin-polarised): 73 s on 16 vCPUs (Intel Xeon)."]}}